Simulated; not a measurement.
{"formula": "Cs6Cd2O5", "space_group": "Cm", "property": "refractive index and optical absorption", "method": {"name": "r²SCAN+rVV10 by independent particles, moved to HSE06's gap, without excitons, local fields, phonons or spin–orbit coupling", "program": "dft", "known_error": "In our tests on 54 crystals with direct gaps over 1.2 eV, it missed the refractive index measured below the gap by 3% on average, while Abbe numbers were about a quarter too high, and absorption near the edge was often only half the measured."}, "notes": ["The onsets share the error of HSE06's gap. In our tests on 31 oxides and halides of Zn, Cd, Ga, In, Ge, Sn or Sb, HSE06's gap was nearly always narrower than the measured one, by 0.55 eV on average.", "The remaining notes are on the crystal's structure and ground state.", "The gap of an oxide of Zn, Cd, In or tetravalent Sn in r²SCAN+rVV10 is often half the real one."], "structure": {"cell": {"a": 7.449, "b": 12.664, "c": 7.402, "beta": 89.95}, "sites": [["Cs", "2a", 0, 0, 0], ["Cs", "2a", 0.3113, 0, 0.6277], ["Cs", "4b", 0.1463, 0.2871, 0.8108], ["Cs", "4b", 0.1632, 0.265, 0.3155], ["Cd", "2a", 0.4384, 0, 0.1326], ["Cd", "2a", 0.8608, 0, 0.5047], ["O", "2a", 0.6128, 0, 0.3585], ["O", "4b", 0.3232, 0.1372, 0.0235], ["O", "4b", 0.4719, 0.3565, 0.5846]], "relaxed_in": "r²SCAN+rVV10", "starting_structure": "a calculated one from the Open Quantum Materials Database"}, "values": {"refractive_index_at_long_wavelengths": 1.9, "electronic_permittivity": 3.6, "refractive_index_at_589_nm": 1.98, "refractive_index_at_589_nm_by_polarisation": {"at 42° from c": 1.89, "along b": 2.01, "at 42° from a": 2.04}, "birefringence_at_long_wavelengths": 0.101, "birefringence_at_589_nm": 0.149, "abbe_number": 12, "onset_of_direct_absorption_at_1_per_μm_eV": 2.9, "onset_above_band_gap_eV": 0.24, "onset_of_direct_absorption_at_10_per_μm_eV": 3.47, "direct_absorption_at_589_nm_per_μm": 0, "efficiency_of_an_ideal_solar_cell_0.5_μm_thick_by_direct_absorption_percent": 5.3}, "ground_state": {"method": "r²SCAN+rVV10", "program": "dft", "energy_above_hull_meV_per_atom": 28, "magnetic_order": "none"}, "notes_on_the_results": {"notes": ["Every transition is moved up by 0.88 eV, which makes the least direct gap 2.84 eV, as in HSE06. The band gap in HSE06 is 2.65 eV, and without phonons nothing is absorbed between the two.", "The transition across r²SCAN+rVV10's least direct gap, at Γ, is weak: its Kane energy 2|p|²/m is 0.27 eV, as a mean over polarisations. That is summed over the 2 transitions within about 0.03 eV of the lowest. The first transition at that point whose mean Kane energy is 1 eV or more lies 2.61 eV higher.", "Some polarisation reaches 1 per μm at 2.88 eV, and at 3.45 eV all of them do, a spread of 0.57 eV. The first polarisation lies at 39° from a and the last at 43° from c, 86° apart.", "Up to 10 eV, the mean ε₂, smoothed by 0.1 eV, has peaks of 1.4 at 3.6 eV, 3.1 at 5.6 eV and 2.5 at 7.1 eV.", "Sunlight (AM1.5G) offers 4.5 mA/cm² above the band gap of 2.65 eV, of which a film 500 nm thick on a mirror, with no reflection at its front, absorbs 2.4 by direct transitions. With only the radiative loss of a perfect absorber with that gap, a film's efficiency would be 5.3%."]}, "run_times": {"this_property": ["HSE06 single point with band energies (13 atoms, 3×3×3 k-mesh, bands at 6 k-points): 39 s on 16 vCPUs (Intel Xeon).", "r²SCAN+rVV10 single point with independent-particle optics (13 atoms, 60 k-points, 30-point k-mesh for the optics, 125 bands, k·p interpolation between the k-points): 3.5 min on 4 vCPUs (Intel Xeon).", "r²SCAN+rVV10 single point with independent-particle optics (13 atoms, 60 k-points, 1 k-point for the optics, 24 empty bands): 2.5 min on 4 vCPUs (Intel Xeon).", "Together these used 34 vCPU-minutes."]}}